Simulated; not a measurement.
{"what": "The passage of one Rh atom through graphene with no defect, at 6% biaxial tension.", "series": ["Metals through graphene with no defect, at 6% biaxial tension (the metal changes)", "Rh through graphene with no defect, under biaxial tension (the strain changes)"], "method": "Plane-wave PAW DFT in our DFT code, with a smooth cutoff about 450 eV, Gaussian smearing of 0.05 eV, a dipole correction and a search for lower electronic states at each minimum and top. Structures, and every value that names no other method, are from r²SCAN+rVV10 on a shifted 2×2 k-mesh, at its own lattice constant. The values of HSE06+rVV10, rev-vdW-DF2, RPBE are single points at those structures, and not their own minima or saddles. HSE06's rVV10 has our DFT code's own fitted damping. RPBE has no dispersion. Each value under energies includes the change that r²SCAN+rVV10 gave on a shifted 4×4 k-mesh. The periodic cell is neutral, with one guest, and the sheet free-standing, with no substrate, metal film or field. Energies are static, with no zero-point or thermal terms, and with collinear spin and no spin–orbit coupling.", "search": "The learned potential PET-MAD-S 1.6 proposed the structures: it dropped the atom on up to ten spots of each face (or of one, where they're alike) and put it at 16 random places in the sheet, all within 2.3 Å of the cell's middle, and relaxed 6 ways through, of which 2 had their minima relaxed in DFT. The minima and tops given here were then relaxed in r²SCAN+rVV10, with every atom free and the cell fixed, the tops by a climbing elastic band. The atom was also dropped on any of the usual sites that those lacked in r²SCAN+rVV10 itself. The path is the lowest over all those hops, which may be joined through copies by symmetry. Hops that looked far lower than the highest weren't climbed. No path was tried on which the atom stays behind in place of one of the sheet's, so a lower route may exist.", "lab_check": "The barriers are unchecked, as we found no measured one for a metal's passage through a known opening. Against related measurements, mostly on supported sheets or bulk crystals, r²SCAN+rVV10 missed two of our marks. Taking a top under the free atom's energy plus 0.3 eV as passable, it gave 4 of 5 reported outcomes (3 of them inferred with DFT's help), but not the only one that was blocked, Au at bilayer silica. For K on graphene it gave a binding 46% (0.46 eV) stronger, and a height just over 7% lower, than those on graphite, against marks of 25% and 7%. It met our marks on 6 bond lengths in graphene's holes (1.2% off on average; 4 are EXAFS fits of N-doped carbon powders) and on adatoms' sites and magnetism (5 of 6 right, but not Co's site).", "known_errors": "The search can miss a lower path or minimum. A second one, with other random starts and twice the effort, moved 5 of 58 random cases' barriers by over 0.1 eV: one down by 0.4 eV (53%), and four up by 8 to 14%. Another learned potential led DFT to a barrier over 0.1 eV lower in 2 of 27 (by 4 to 5%), and to such a deeper minimum in 1 of 28 (by 7% of its binding). Cells about twice as large moved 10 barriers by 0.05 eV on average (1.5% of their mean, but 45% of the smallest), and their binding energies by up to 7%, though the cases that depend most on the k-mesh weren't among them. In 4 cases VASP, on the same structures, differed by up to 0.02 eV in the barrier (at most 8%) and up to 0.13 eV in the binding energy (29% of that one).", "definitions": "A minimum counts if the guest has pulled none of the sheet's atoms from its place, or else only where no other was found. A landing is the lowest such one that an atom dropped from that side relaxed into, which can lie within the sheet, or at which the proposed paths stopped at over 0.5 Å from the middle on that side, if the way from there has the same top. A barrier is the path's top over that landing, so it leaves out the energy to get away again afterwards. The binding energy is the free atom's and the empty sheet's, less that of the deepest minimum that counts, which needn't lie on the path. A height is over the sheet's middle plane, as that lies about the atom. The solid metal is fcc Rh.", "empty_sheet": {"cell": "C72", "unstrained_lattice_constant_A": 2.455, "faces_are_alike": true, "widest_straight_channel_radius_to_the_nuclei_A": 1.5, "buckling_A": 0.0, "cell_moment_muB": {"r²SCAN+rVV10": 0.0, "HSE06+rVV10": 0.0, "rev-vdW-DF2": 0.0, "RPBE": 0.0}, "work_function_of_the_upper_face_eV": 4.75}, "free_atom_moment_muB": {"r²SCAN+rVV10": 3.0, "HSE06+rVV10": 3.0, "rev-vdW-DF2": 3.0, "RPBE": 3.0}, "energies": {"barrier_from_above_eV": {"r²SCAN+rVV10": 3.76, "HSE06+rVV10": 3.92, "rev-vdW-DF2": 3.95, "RPBE": 4.47}, "binding_energy_eV": {"r²SCAN+rVV10": 2.04, "HSE06+rVV10": 1.89, "rev-vdW-DF2": 2.38, "RPBE": 1.53}, "top_over_the_free_atom_eV": {"r²SCAN+rVV10": 1.73, "HSE06+rVV10": 2.03, "rev-vdW-DF2": 1.57, "RPBE": 2.93}, "deepest_minimum_over_the_solid_metal_eV": {"r²SCAN+rVV10": 3.75}, "top_over_the_solid_metal_eV": {"r²SCAN+rVV10": 7.51}}, "agreement": {"barrier_from_above": "The 4 functionals span 0.71 eV (19% of r²SCAN+rVV10's value), and agree on the sign.", "binding_energy": "The 4 functionals span 0.85 eV (42% of r²SCAN+rVV10's value), and agree on the sign.", "top_over_the_free_atom": "The 4 functionals span 1.36 eV (79% of r²SCAN+rVV10's value), and agree on the sign."}, "rates": {"about": "log₁₀ of the passages a second of an atom at the upper landing, by Arrhenius's law with an assumed, and not calculated, attempt frequency of 10¹³ per second. It leaves out getting away on the far side, and the atom's leaving by easier ways.", "at_100_C": {"r²SCAN+rVV10": -37.8, "HSE06+rVV10": -39.9, "rev-vdW-DF2": -40.3, "RPBE": -47.4, "spread_in_decades": 9.6}, "at_400_C": {"r²SCAN+rVV10": -15.2, "HSE06+rVV10": -16.3, "rev-vdW-DF2": -16.6, "RPBE": -20.5, "spread_in_decades": 5.3}}, "landing_from_above": {"height_A": 1.69, "nearest_neighbours_A": {"C": [2.26, 2.27, 2.28, 2.29, 2.29, 2.29]}, "guest_hirshfeld_moment_muB": 0.86, "guest_bader_charge_e": 0.39, "largest_move_of_a_sheet_atom_A": 0.04, "cell_moment_muB": {"r²SCAN+rVV10": 1.0, "HSE06+rVV10": 1.0, "rev-vdW-DF2": 1.0, "RPBE": 1.0}, "work_function_of_the_upper_face_eV": 4.36}, "top_of_the_path": {"height_A": -0.61, "nearest_neighbours_A": {"C": [1.94, 1.94, 1.96, 1.96, 2.13, 2.13]}, "guest_hirshfeld_moment_muB": 0.5, "guest_bader_charge_e": 0.57, "sheet_bonds_opened": ["C–C from 1.50 to 2.18 Å", "C–C from 1.50 to 2.63 Å", "C–C from 1.50 to 2.64 Å"], "largest_move_of_a_sheet_atom_A": 0.97, "cell_moment_muB": {"r²SCAN+rVV10": 1.0, "HSE06+rVV10": 1.0, "rev-vdW-DF2": 1.0, "RPBE": 1.0}, "work_function_of_the_upper_face_eV": 4.75, "energy_of_bending_the_sheet_alone_eV": 9.1}, "path": {"about": "From above to below, in r²SCAN+rVV10, without the finer mesh. Energies count from the landing from above, and the images' include the smearing's entropy.", "steps": [{"minimum_eV": 0.0, "height_A": 1.69, "nearest_neighbours_A": {"C": [2.26, 2.27, 2.28, 2.29, 2.29, 2.29]}}, {"hop": "climbed", "top_eV": 3.78, "images_height_A": [1.69, 1.96, 1.69, 1.36, 0.63, 0.22, -0.21, -0.61, -1.0], "images_eV": [0.01, 0.21, 0.0, 2.98, 3.78, 3.54, 3.54, 3.78, 3.19], "images_cell_moment_muB": [1.0, 1.0, 1.0, 1.0, 1.0, 1.0, 1.0, 1.0, 1.0], "its_dips_relaxed": [{"minimum_eV": 0.0, "height_A": 1.69, "nearest_neighbours_A": {"C": [2.26, 2.26, 2.28, 2.29, 2.29, 2.29]}}, {"minimum_eV": 3.54, "height_A": 0.24, "nearest_neighbours_A": {"C": [1.95, 1.95, 1.98, 1.98, 1.99, 1.99]}}]}, {"minimum_eV": 3.19, "height_A": -1.0, "nearest_neighbours_A": {"C": [1.92, 1.92, 1.98, 1.98, 2.32, 2.32]}}, {"hop": "climbed", "top_eV": 3.21, "images_height_A": [-1.0, -1.14, -1.55, -1.7, -1.9, -1.9, -1.69], "images_eV": [3.19, 3.21, 1.75, 0.01, 0.18, 0.18, 0.01], "images_cell_moment_muB": [1.0, 1.0, 1.0, 1.0, 1.0, 1.0, 1.0], "its_dips_relaxed": [{"minimum_eV": 0.0, "height_A": -1.69, "nearest_neighbours_A": {"C": [2.26, 2.26, 2.28, 2.29, 2.29, 2.29]}}]}, {"minimum_eV": 0.0, "height_A": -1.69, "nearest_neighbours_A": {"C": [2.26, 2.27, 2.28, 2.29, 2.29, 2.29]}}]}, "structures": {"about": "Cartesian positions in Å, from r²SCAN+rVV10, of the guest and of 24 of the sheet's atoms about its way.", "cell": [[15.612, 0.0, 0.0], [-7.806, 13.521, 0.0], [0.0, 0.0, 14.0]], "empty": ["C 0.00 1.50 0.00", "C 1.30 0.75 0.00", "C -1.30 3.76 0.00", "C 0.00 3.00 0.00", "C 1.30 -0.75 0.00", "C 2.60 -1.50 0.00", "C 2.60 1.50 0.00", "C 1.30 3.76 0.00", "C -3.90 -3.76 0.00", "C -5.20 -1.50 0.00", "C -5.20 1.50 0.00", "C -3.90 0.75 0.00", "C -2.60 -3.00 0.00", "C -1.30 -3.76 0.00", "C -3.90 -0.75 0.00", "C -2.60 -1.50 0.00", "C -2.60 1.50 0.00", "C -1.30 0.75 0.00", "C -3.90 3.76 0.00", "C -2.60 3.00 0.00", "C 0.00 -3.00 0.00", "C 1.30 -3.76 0.00", "C -1.30 -0.75 0.00", "C 0.00 -1.50 0.00"], "landing_from_above": ["Rh -0.01 0.00 1.68", "C 0.01 1.53 -0.02", "C 1.32 0.77 -0.02", "C -1.30 3.77 0.00", "C 0.00 3.03 -0.01", "C 1.31 -0.76 -0.01", "C 2.62 -1.51 0.01", "C 2.62 1.52 0.00", "C 1.31 3.77 -0.01", "C -3.91 -3.76 0.00", "C -5.21 -1.50 0.00", "C -5.21 1.50 0.01", "C -3.91 0.76 0.01", "C -2.61 -3.02 -0.01", "C -1.31 -3.77 -0.01", "C -3.91 -0.76 0.00", "C -2.62 -1.52 0.00", "C -2.62 1.51 0.01", "C -1.31 0.76 -0.01", "C -3.91 3.76 0.00", "C -2.61 3.01 0.01", "C 0.00 -3.03 -0.01", "C 1.30 -3.77 0.00", "C -1.32 -0.77 -0.02", "C -0.01 -1.53 -0.02"], "top_of_the_path": ["Rh -2.46 0.00 -0.80", "C 0.28 1.56 -0.25", "C 1.53 0.76 -0.06", "C -1.30 3.78 -0.05", "C 0.07 3.04 -0.09", "C 1.53 -0.76 -0.06", "C 2.74 -1.52 0.04", "C 2.74 1.52 0.04", "C 1.33 3.77 0.01", "C -3.99 -3.86 0.05", "C -5.40 -1.62 0.02", "C -5.40 1.62 0.02", "C -4.13 1.09 -0.05", "C -2.68 -3.14 -0.02", "C -1.30 -3.78 -0.05", "C -4.13 -1.09 -0.06", "C -2.97 -1.76 -0.11", "C -2.96 1.76 -0.11", "C -0.65 0.67 -0.72", "C -3.99 3.86 0.05", "C -2.68 3.14 -0.02", "C 0.07 -3.04 -0.09", "C 1.33 -3.77 0.01", "C -0.65 -0.67 -0.72", "C 0.28 -1.56 -0.25"]}, "run_times": ["relaxation with r²SCAN+rVV10 in our DFT code (2 atoms): 4 s on 8 vCPUs (AMD EPYC).", "starting structures, relaxed by the learned potential PET-MAD-S 1.6 (72 atoms): 51 s on 4 vCPUs (AMD EPYC).", "r²SCAN+rVV10 relaxations in our DFT code, with searches for lower electronic states, 16 runs (72 to 73 atoms): 77 to 580 s each on 16 vCPUs (AMD EPYC).", "a search for resting places and paths, by the learned potential PET-MAD-S 1.6 (73 atoms): 836 s on 8 vCPUs (Intel Xeon).", "r²SCAN+rVV10 climbing elastic band in our DFT code, with a search for lower electronic states at its top, 5 runs (73 atoms): 865 to 2,616 s each on 16 vCPUs (AMD EPYC).", "single points in our DFT code, with searches for lower electronic states, by r²SCAN+rVV10, rev-vdW-DF2, RPBE, 4 runs (1 to 73 atoms): 60 to 610 s each on 16 vCPUs (AMD EPYC).", "HSE06+rVV10 single point in our DFT code, started from r²SCAN+rVV10's, with searches for lower electronic states, 4 runs (1 to 73 atoms): 14 to 35 s each on one H200.", "single points in our DFT code, with searches for lower electronic states, by r²SCAN+rVV10 (72 atoms): 175 s on 16 vCPUs (AMD EPYC).", "r²SCAN+rVV10 relaxation of the solid metal in our DFT code (1 atoms): 10 s on 8 vCPUs (AMD EPYC)."]}